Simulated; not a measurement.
{"property": "binding energies and charge levels of a defect pair", "host": "β-Ga₂O₃", "formula": "Ga2O3", "space_group": "C2/m", "defect": "Ge on a site of Ga next to an interstitial H", "symbol": "Ge_Ga–H_i", "method": "The defects' values and the gaps are calculated by DFT, and not measured. The main ones are the hybrid HSE06's, with PBE0's and r²SCAN's beside them where those were obtained. The program is the DFT code, a plane-wave PAW code, at 420 eV, with one mean-value k-point in each supercell. In every functional the cell is held at r²SCAN's lattice, and the host's sites and the distances between them are r²SCAN's. At each charge r²SCAN relaxed many starts in the small cell (sites, bonds made or broken, spins and random moves), and the best of those in the main cell. HSE06 then relaxed the best few at the charges that might be stable, with further starts where a carrier might settle on one atom. PBE0, whose gap is wider, relaxed HSE06's lowest states again. Charged cells have Kumagai and Oba's correction (Phys. Rev. B 89, 195205), by our own code, with the static permittivity. Band edges are the perfect crystal's in the same functional, a hybrid's from a coarse mesh plus r²SCAN's change to a fine one, and they aren't shifted to the measured gap. As a check of the size, r²SCAN's lowest structures were relaxed again in the large cell. There is no spin–orbit coupling, dispersion term or vibrational energy. Each run's spin is collinear and fixed. Open shells with no net spin were tried only on dangling bonds in a covalent crystal, or where some moments had turned over by themselves. Holes on separate anions were mostly tried only with parallel spins, so their net spin is undecided.", "known_error": "Against 60 measured levels of pairs, most of them in Si and none a deep one in an oxide, this method's HSE06 missed by 0.09 eV on average and by at most 0.42, so close levels or spins may be in the wrong order, and 14 of the 60 came out metastable or at or beyond a band's edge. Against 18 measured binding energies HSE06 missed by 0.21 eV on average and by at most 0.74, nearly always binding too strongly. Other functionals' values weren't checked against measurements. Levels in wide-gap oxides and nitrides are probably less sure, since they move with the share of exact exchange. The large cell moved about 95% of r²SCAN's levels and bindings by 0.09 eV or less, though it tends to move a layered host's further. Searching 61 defects again, with three times the random moves, found a lower state in HSE06 for 5 of them, by 0.2 to 0.5 eV, and at 7 of 183 stable charges.", "definitions": "The two parts are nearest neighbours of their kinds of site, and an interstitial lies beside its partner or on an atom beside it. A binding energy is the separate parts' energy less the pair's, so it's positive where they attract. At a fixed charge the parts share it in the cheapest way that their counted states allow, which may leave a hole (h⁺) or an electron (e⁻) to the crystal. At a given Fermi level each has its own stable charge, and electrons come and go at that level. A neutral defect is the lowest of its neutral state and its charged ones with their carriers given to the crystal, at the band's edge or self-trapped. Each charge has the lowest sites, shape and spin that were found for it, so a level may join states on unlike sites. Levels are thermodynamic. Stable charges, structures and unlabelled values are HSE06's. A level at or just beyond an edge is of a localised state, and may lie inside the real gap, above all where HSE06's is too narrow. Another functional's values are for the same charges, from its own valence band, and may lie outside its own gap. They're left out where no such state was obtained in it, or its lowest isn't counted. A state isn't counted if a carrier has over 30% of its weight spread on the far half of the atoms, so shallow, hydrogen-like levels are missing, and such a donor or acceptor shows as charged across the gap. Nor is one in which the host breaks down at an extreme charge, by joining its anions with more holes than the parts bring or by further atoms leaving their sites, though most that have a milder charge's shape do count, as do most pairs with v_O at +2. Such states weren't searched in full. A state's energy is its cell's less the perfect cell's, with its electrons exchanged at the valence band's top and no reservoir for its atoms. Its nearest atoms are in Å from its middle. An atom's moment is the spin in its share of the cell, which can be a neighbour's dangling bond's. A small v is a vacancy.", "band_gap_eV": {"HSE06": 4.18, "PBE0": 4.9, "r2SCAN": 3.03}, "binding_energies": {"at_fixed_charge": [{"reaction": "Ge_Ga(+1) + H_i(+1) → Ge_Ga–H_i(+2)", "binding_eV": {"HSE06": -0.36, "PBE0": -0.36, "r2SCAN": -0.36, "r2SCAN_in_the_large_cell": -0.35}}, {"reaction": "Ge_Ga(+1) + H_i(+1) + 2 e⁻ → Ge_Ga–H_i(0)", "binding_eV": {"HSE06": 0.49}}], "by_fermi_level_in_HSE06": [{"fermi_level": "the host's own trapped hole's", "reaction": "Ge_Ga(+1) + H_i(+1) → Ge_Ga–H_i(+2)", "binding_eV": {"HSE06": -0.36}}, {"fermi_level": "mid-gap", "reaction": "Ge_Ga(+1) + H_i(+1) → Ge_Ga–H_i(+2)", "binding_eV": {"HSE06": -0.36}}, {"fermi_level": "the conduction band's bottom", "reaction": "Ge_Ga(+1) + H_i(+1) + 2 e⁻ → Ge_Ga–H_i(0)", "binding_eV": {"HSE06": 0.49}}], "between_neutral_defects_in_HSE06": {"binding_eV": {"HSE06": 0.49}, "with_their_carriers_in_the_crystal": ["Ge_Ga(+1)", "H_i(+1)"]}}, "stable_charges_in_HSE06": [2, 0], "charge_transition_levels": [{"transition": "(+2/0)", "above_valence_band_eV": {"HSE06": 3.76, "PBE0": 4.15, "r2SCAN": 2.83, "r2SCAN_in_the_large_cell": 2.83}, "below_conduction_band_in_HSE06_eV": 0.42}], "levels_of_metastable_charges_between": [{"transition": "(+1/0)", "above_valence_band_eV": {"HSE06": 3.02, "r2SCAN": 2.1}, "below_conduction_band_in_HSE06_eV": 1.16}], "parts_alone": {"Ge_Ga": {"stable_charges_in_HSE06": [1], "charge_transition_levels": []}, "H_i": {"stable_charges_in_HSE06": [1], "charge_transition_levels": [], "levels_at_or_just_beyond_an_edge_in_HSE06": [{"transition": "(+1/-1)", "above_valence_band_eV": {"HSE06": 4.4, "PBE0": 4.79, "r2SCAN": 3.47, "r2SCAN_in_the_large_cell": 3.46}, "below_conduction_band_in_HSE06_eV": -0.21, "below_conduction_band_in_PBE0_eV": 0.12}]}}, "states": [{"method": "HSE06", "charge": 2, "stable_for_fermi_levels_eV": [0.0, 3.76], "net_spin_μB": 0, "structure": "One H lies between the sites, with 1 O at 0.97 Å. One Ge lies on a 4-fold site of Ga, with 4 O at 1.75 to 1.78 Å. Those two atoms are 2.70 Å apart.", "energy_eV": {"HSE06": -533.031}, "of_which_Kumagai_Oba_correction_eV": 0.642, "nearest_atoms": ["H -0.97 0.84 -0.41", "Ge 0.97 -0.84 0.41", "O -1.92 0.72 -0.26", "O 1.88 -2.30 0.69", "O 0.47 -0.81 -1.27", "O 1.90 0.63 0.70", "O -0.36 -0.78 1.59", "O 0.44 2.15 -1.31", "Ga -2.52 0.69 -2.10", "Ga -2.33 2.30 1.12", "Ga 0.97 2.23 0.44", "O -0.41 2.18 1.69", "Ga -2.33 -0.90 1.10"], "next_state_found": {"method": "HSE06", "higher_by_eV": {"HSE06": 0.13}, "net_spin_μB": 0, "structure": "One H lies between the sites, with 1 O at 1.01 Å. One Ge lies on a 4-fold site of Ga, with 4 O at 1.74 to 1.79 Å. Those two atoms are 2.55 Å apart."}}, {"method": "HSE06", "charge": 1, "stable_for_fermi_levels_eV": null, "net_spin_μB": 1, "structure": "One Ge lies on a 4-fold site of Ga, with 4 O at 1.80 to 1.88 Å. One H lies between the sites, with 1 O at 0.98 Å. Those two atoms are 2.38 Å apart. Its largest moments, in μB, are 0.19 on Ge, 0.12 on H and 0.10 on O.", "energy_eV": {"HSE06": -528.534}, "of_which_Kumagai_Oba_correction_eV": 0.187}, {"method": "HSE06", "charge": 0, "stable_for_fermi_levels_eV": [3.76, 4.18], "net_spin_μB": 0, "structure": "One Ge lies on a 4-fold site of Ga, with 1 H at 1.57 Å and 4 O at 1.81 to 1.86 Å. One H lies between the sites, with 1 Ge at 1.57 Å, 1 Ga at 1.85 Å and 1 O at 2.04 Å. Those two atoms are 1.57 Å apart.", "energy_eV": {"HSE06": -525.511}, "of_which_Kumagai_Oba_correction_eV": 0, "nearest_atoms": ["Ge 0.47 -0.62 0.13", "H -0.47 0.62 -0.13", "O 0.22 -0.88 -1.65", "O 1.71 0.66 0.51", "Ga 0.55 2.13 0.17", "O 1.45 -2.15 0.43", "O -0.75 -0.90 1.51", "O -2.49 0.70 -0.35", "O 0.17 2.24 -1.64", "O -0.78 2.24 1.52"], "next_state_found": {"method": "HSE06", "higher_by_eV": {"HSE06": 0.48}, "net_spin_μB": 0, "structure": "One Ge lies on a 6-fold site of Ga, with 5 O at 1.96 to 2.49 Å. One H lies between the sites, with 1 O at 1.00 Å. Those two atoms are 3.51 Å apart."}}], "search": {"charges_tried": [-2, -1, 0, 1, 2], "r2SCAN_relaxations_in_the_small_cell": 327, "r2SCAN_relaxations_in_the_main_cell": 28, "HSE06_relaxations": 8}, "host_crystal": {"lattice": "relaxed in r²SCAN", "primitive_cell_Å": ["0.0000 3.0389 0.0000", "-1.3883 0.0000 5.6397", "6.1273 -1.5195 0.0024"], "atoms_Å": ["Ga 0.7000 0.0000 1.6630", "Ga 4.0390 1.5195 3.9792", "Ga 3.9246 0.0000 1.0480", "Ga 0.8144 1.5195 4.5941", "O 1.1667 0.0000 3.4363", "O 3.5723 1.5195 2.2059", "O 2.0360 0.0000 0.3591", "O 2.7030 1.5195 5.2830", "O 5.0319 0.0000 4.2674", "O -0.2929 1.5195 1.3748"], "static_permittivity_in_r2SCAN_xx_yy_zz": [10.2, 10.4, 12.2], "supercells": {"small": {"atoms": 80, "nearest_image_Å": 9.5}, "main": {"atoms": 170, "nearest_image_Å": 12.6, "matrix": [[-2, -2, -1], [-4, 1, 0], [1, -1, -2]], "k_point": [0.23, -0.188, -0.083]}, "large": {"atoms": 340, "nearest_image_Å": 16.3}}}, "notes_on_the_results": {"notes_with_values_in_HSE06_unless_they_name_another_method": ["In HSE06 the host traps a hole by itself, 0.24 eV from the band's edge, so a further one that a defect holds no more than 0.05 eV deeper isn't counted."]}, "run_times": ["search of many r²SCAN relaxations, four at a time, in the small cell, 9 runs (80 to 81 atoms): 1,036 to 1,225 s each on 16 vCPUs (AMD EPYC).", "r²SCAN relaxation, in the main cell, 29 runs: 52 to 317 s each on 8 vCPUs (AMD EPYC).", "HSE06 band edges, in the primitive cell (10 atoms): 16 s on 32 vCPUs (AMD EPYC).", "r²SCAN band edges, in the primitive cell, 2 runs (10 atoms): 4 to 44 s each on 32 vCPUs (AMD EPYC).", "HSE06 relaxation, in the main cell, 9 runs: 6 to 20 s each on one H100.", "r²SCAN relaxation, in the large cell: 58 s on 32 vCPUs (AMD EPYC).", "r²SCAN relaxation, in the large cell, 2 runs: 6 to 8 s each on one H100.", "PBE0 relaxation, in the main cell, 3 runs: 6 to 7 s each on one H100.", "PBE0 band edges, in the primitive cell (10 atoms): 13 s on 32 vCPUs (AMD EPYC)."]}